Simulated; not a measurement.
{"formula": "K2Si4O9", "space_group": "P6_3/m", "property": "relaxed structure and ground state", "method": {"name": "RPBE", "program": "dft", "in_general": "The crystal is relaxed with density functional theory in a plane-wave PAW code, using RPBE, a GGA functional, with spin. DFT starts from a learned potential's guess (PET-MAD or PET-OMat) where that lies near the starting structure, and from the starting structure too where the guess goes far. A few collinear magnetic orders are tried wherever a moment survives, and the relaxation keeps the starting symmetry unless such an order lowers it. All this is at 0 K, for perfectly ordered crystals, without zero-point energy, spin–orbit coupling, a Hubbard U or long-range dispersion forces."}, "values": {"volume_Å3_per_atom": 12.97, "density_g_per_cm3": 2.86, "formation_energy_eV_per_atom": -2.434, "band_gap_eV": 4.61, "least_direct_gap_eV": 4.93, "magnetic_order": "none"}, "structure": {"cell": {"a": 6.806, "c": 9.699}, "sites": [["K", "4f", "1/3", "2/3", 0.0598], ["Si", "2b", 0, 0, 0], ["Si", "6h", 0.3673, 0.1391, 0.25], ["O", "6h", 0.4978, 0.4228, 0.25], ["O", "12i", 0.0345, 0.7992, 0.6062]], "relaxed_in": "RPBE", "starting_structure": "a measured one from the Crystallography Open Database", "before_relaxation": {"space_group": "P6_3/m", "cell": {"a": 6.612, "c": 9.51}, "sites": [["K", "4f", "1/3", "2/3", 0.0578], ["Si", "2b", 0, 0, 0], ["Si", "6h", 0.3653, 0.1319, 0.25], ["O", "6h", 0.4915, 0.4181, 0.25], ["O", "12i", 0.023, 0.7909, 0.6061]]}}, "measured": ["Measured at an unlisted temperature: a = 6.612 Å and c = 9.510 Å (Swanson and Prewitt, American Mineralogist 68, 581, 1983; COD 9000877). That crystal was made under high pressure. The relaxed volume is 8.1% larger. In the measured cell, the relaxed fractional coordinates put every atom within 0.07 Å of its measured place."], "notes_on_the_results": {"notes": ["Relaxed K₂Si₄O₉: space group P6_3/m, 30 atoms in the primitive cell, 12.97 Å³ per atom, 2.86 g/cm³", "Neighbours: K has 12 O at 2.93 to 3.38 Å [3 more O at 4.04 Å]. Si1 has 6 O at 1.82 Å [SiO₆ octahedron]. Si2 has 4 O (2 at 1.62, 1 at 1.67 and 1 at 1.69 Å) [SiO₄ tetrahedron, angles 104 to 119°]. O1 has 2 Si at 1.67 and 1.69 Å (134° apart) and 4 K (2 at 3.04 and 2 at 3.38 Å). O2 has 2 Si at 1.62 and 1.82 Å (144° apart) and 2 K at 2.93 and 3.06 Å. The shortest Si–Si distance is 3.10 Å, K–Si 3.50 Å and K–K 3.69 Å.", "Formation energy: −2.434 eV per atom, from bcc K (space group Im-3m), Si (space group Fd-3m) and O₂ molecules.", "Magnetism: no moments survive from a start with parallel spins.", "Band gap (RPBE): 4.61 eV, indirect, from M to Γ. The least direct gap is 4.93 eV, at Γ."]}, "run_times": {"this_calculation": ["The learned potential PET-MAD, first guess at the structure, which DFT may not use (30 atoms): 11 s on 4 vCPUs (AMD EPYC).", "RPBE single point, 2 runs (30 atoms): 12 s (144 k-points) and 13 s (48 k-points, spin-polarised) on 4 vCPUs (AMD EPYC).", "RPBE relaxation (30 atoms, 48 k-points, 7 steps): 12 s on 16 vCPUs (Intel Xeon).", "RPBE single point with band energies (30 atoms, 48 k-points, bands at 38 k-points): 6 s on 16 vCPUs (AMD EPYC).", "RPBE single point with band energies (30 atoms, 48 k-points, bands at 10 k-points): 8 s on 4 vCPUs (AMD EPYC).", "Together these used 7.7 vCPU-minutes."]}}